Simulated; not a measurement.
{"material": "amorphous SiO₂/largely crystalline HfO₂ with an oxide layer of 50% Al and 50% Ta", "family": "dipole layers between amorphous silica and largely crystalline hafnia", "design": {"dopant": "Ta", "codopant": "Al", "share": 50}, "added_cations_1e14_per_cm2": {"Al": 3.63, "Ta": 3.63}, "method": "Learned potentials made this structure. NEP89 quenched the two films, and PET-MAD relaxed them, and then, with every mass set to 25 u, melted the middle of the stack at 5000 K, held it at 3200 K for 4.5 ps, cooled it to 1400 K in 9 ps and then to 100 K, and relaxed it. r²SCAN at 500 eV (PAW, Γ point, dipole correction) then relaxed it for up to 12 steps, towards 0.12 eV/Å. Atoms tagged 0 stayed where the potentials put them, and those tagged 2 moved as one body. The undoped stacks' and crystalline oxides' values were calculated beforehand in the DFT code, with the same PAW files. A threshold shift is the vacuum step of a blank, which is the same stack with a layer of HfO₂, less this stack's.", "check_against_measurements": "This method missed its check: for six elements, differences between mean shifts were 0.32 V off, where 0.25 was allowed and predicting no change gives 0.44. That supports a large change's direction, and not its size. The other quantities are unchecked. Measured with Al alone, in other stacks: +40 mV for each 10¹⁴/cm² (Suarez-Segovia et al., IEEE Electron Device Letters), and +0.12 V for 0.56 nm of its oxide (Zheng et al., IEEE Transactions on Electron Devices, 2022).", "limits": "There is no silicon channel, gate metal or fixed charge, and the layer was put at the interface by hand. The potentials have no explicit long-range electrostatics. PET-MAD's energies favour large dipoles more than r²SCAN's do, so it probably exaggerates differences between layers. The slab's free faces can set its gap. The melt's height is fixed by an assumed volume for each oxide, which the added thickness mostly repeats.", "note": "This is one small glass. Its step scatters from glass to glass by 0.6 to 1.2 V, depending on the layer, so only the mean of many is a prediction. A state's shares are as the DFT code divides it among the atoms, and another division would give other shares.", "zero_of_the_shifts": "The blank only adds HfO₂ to HfO₂, which should shift nothing, yet its vacuum step lies 0.26 ± 0.05 V from that of the stack with no layer, for an unknown cause. So the zero of these shifts is unsure by about that much, and those from the blank were mostly more negative than the measured ones.", "threshold_shift_of_all_cells_V": {"mean": 0.101, "standard_error": 0.066, "cells": 125, "mean_from_the_stack_with_no_layer": 0.368}, "r2SCAN": {"vacuum_step_hafnia_less_silica_eV": -2.618, "slab_gap_eV": 3.308, "highest_filled_state_shares": {"O": 0.95, "Si": 0.03, "Hf": 0.01, "Ta": 0.0, "Al": 0.01}, "lowest_empty_state_shares": {"O": 0.37, "Si": 0.0, "Hf": 0.13, "Ta": 0.49, "Al": 0.01}, "threshold_shift_V": 1.074, "largest_force_left_eV_per_angstrom": 0.068, "dopants": {"Al": {"effective_coordination_number": 4.03, "oxygen_bond_angstrom": 1.799, "share_of_its_oxygens_on_Si": 0.31, "share_of_its_oxygens_on_Hf": 0.69}, "Ta": {"effective_coordination_number": 5.03, "oxygen_bond_angstrom": 1.93, "share_of_its_oxygens_on_Si": 0.26, "share_of_its_oxygens_on_Hf": 0.58}}, "Si_O_Si_bridges": 40, "oxygens_on_one_Si": 16, "O_O_bonds": 0}, "structure_from_the_learned_potentials": {"cell_angstrom": [10.5, 10.5, 29.0], "elements": "O Si Si Si O O O Si O O O O O O O Si O O Si Si O O Si O O Si O O Si O Si O Si O Si O O O Si O O O O O Si Si O O O Si O O O O Si O O Si O O O O O Si O Si O Si Si Si O O O O O Hf O Hf O O Hf Hf Hf Hf Hf O O O Hf O O O O Hf O Hf O O O O O O O O O O O O O Hf O Hf Hf O Hf Hf O O O O Hf Hf O O O Hf O O Hf O Hf Hf Hf O O O Hf O O O O Hf O O O Ta Al O O O Ta O O Al O O O O O O Ta O Al Al O O Ta O", "tags": "111010100110101011000100100011101000011111101111011010101000010100111010111121111111212121222221221212221222122122211111211122211122221122122121111111111111111111111111", "positions_angstrom": [[0.44, 9.937, 15.33], [6.477, 9.153, 10.476], [1.009, 10.006, 10.925], [6.634, 8.382, 7.458], [6.818, 2.326, 10.025], [3.826, 2.789, 8.773], [6.851, 7.84, 11.338], [9.465, 2.589, 8.225], [0.504, 2.255, 7.762], [9.375, 6.403, 14.018], [0.554, 8.737, 10.088], [0.215, 10.23, 7.719], [4.89, 9.395, 10.529], [9.564, 5.928, 6.038], [7.28, 10.438, 11.1], [0.152, 10.073, 6.084], [10.444, 4.212, 11.774], [7.848, 4.445, 11.032], [8.408, 1.641, 5.789], [4.251, 2.934, 7.233], [5.741, 6.997, 7.46], [6.211, 2.016, 12.486], [5.97, 5.375, 7.38], [7.142, 5.053, 6.317], [4.048, 6.072, 14.404], [5.689, 0.572, 6.051], [8.088, 7.968, 6.914], [10.138, 7.206, 8.349], [9.181, 3.427, 11.186], [1.758, 5.88, 12.769], [6.516, 3.935, 10.178], [8.391, 1.663, 7.424], [3.678, 3.179, 10.421], [6.766, 9.087, 8.9], [2.854, 0.858, 6.096], [1.548, 0.157, 5.424], [4.211, 0.313, 5.381], [1.104, 0.799, 9.935], [10.436, 7.267, 9.948], [5.618, 6.069, 16.362], [5.028, 4.02, 10.821], [2.262, 9.963, 17.727], [2.4, 4.092, 10.75], [4.683, 4.481, 6.934], [9.823, 5.851, 15.471], [3.936, 9.219, 11.811], [6.683, 6.51, 13.838], [9.518, 2.657, 9.806], [3.076, 2.492, 6.171], [5.981, 2.198, 14.072], [1.0, 6.095, 10.211], [6.43, 4.784, 8.816], [9.325, 7.107, 11.154], [9.149, 4.119, 7.829], [5.396, 6.753, 14.853], [2.651, 0.53, 7.707], [2.507, 9.804, 11.419], [9.586, 7.378, 6.815], [9.504, 0.503, 5.39], [8.792, 3.213, 5.39], [6.974, 1.133, 5.2], [3.498, 1.93, 11.506], [6.045, 9.573, 6.545], [7.266, 1.513, 11.386], [5.433, 1.809, 7.087], [8.686, 4.574, 6.335], [8.648, 2.126, 12.007], [3.628, 1.239, 12.981], [1.318, 5.096, 11.448], [1.196, 0.878, 8.34], [8.847, 1.52, 16.381], [10.424, 8.464, 5.918], [10.348, 5.617, 18.72], [4.307, 0.518, 16.392], [1.398, 2.866, 20.127], [8.482, 6.619, 18.596], [10.192, 1.263, 21.985], [3.343, 3.786, 19.68], [4.848, 7.998, 20.161], [8.452, 2.453, 20.122], [6.826, 4.404, 16.51], [10.013, 3.932, 19.72], [10.122, 9.254, 19.726], [5.143, 6.78, 18.484], [6.692, 5.042, 23.373], [8.514, 5.861, 16.514], [4.944, 8.994, 23.738], [5.105, 2.604, 20.125], [4.944, 7.626, 22.267], [6.775, 5.512, 18.346], [3.188, 3.791, 21.787], [6.692, 6.51, 21.979], [10.196, 3.791, 21.79], [10.192, 5.04, 23.376], [3.19, 1.262, 21.982], [7.0, 9.521, 14.91], [4.939, 3.744, 23.738], [1.445, 8.99, 23.739], [5.402, 3.234, 17.537], [10.191, 6.51, 21.983], [4.926, 10.331, 19.25], [1.444, 3.744, 23.75], [1.441, 0.933, 23.8], [8.442, 0.937, 23.799], [8.134, 10.292, 19.616], [8.438, 6.188, 23.797], [6.699, 3.789, 21.79], [4.943, 0.935, 23.792], [10.138, 8.117, 17.957], [4.943, 2.376, 22.266], [6.7, 9.039, 21.784], [1.377, 1.301, 18.496], [1.442, 7.625, 22.265], [1.441, 6.187, 23.797], [8.443, 7.627, 22.265], [1.425, 6.682, 17.985], [8.757, 7.792, 20.199], [10.075, 0.115, 18.073], [6.764, 8.02, 18.567], [3.318, 7.626, 18.073], [10.192, 10.287, 23.37], [3.074, 9.136, 19.545], [1.396, 10.449, 20.026], [6.616, 0.902, 14.779], [3.194, 6.511, 21.983], [6.694, 10.29, 23.369], [10.194, 9.04, 21.783], [7.846, 3.317, 17.987], [6.656, 3.957, 19.671], [8.276, 9.162, 16.28], [1.441, 2.378, 22.274], [8.444, 2.38, 22.272], [3.191, 10.287, 23.369], [8.447, 3.745, 23.749], [1.482, 1.677, 16.416], [2.43, 5.048, 18.479], [3.191, 5.039, 23.374], [6.696, 1.261, 21.98], [8.17, 8.872, 13.426], [4.944, 6.187, 23.8], [8.446, 8.994, 23.74], [2.585, 10.048, 15.658], [3.191, 9.039, 21.782], [4.866, 5.19, 19.769], [5.449, 8.357, 15.186], [8.461, 1.396, 18.341], [9.914, 9.399, 16.671], [10.334, 1.853, 14.079], [3.211, 2.091, 18.51], [3.837, 7.746, 12.33], [10.363, 2.426, 15.79], [6.604, 3.505, 14.79], [2.276, 0.721, 13.834], [0.519, 0.306, 13.717], [0.072, 10.216, 12.199], [2.577, 8.385, 14.738], [10.28, 2.611, 18.179], [4.342, 2.214, 14.078], [0.64, 6.537, 16.138], [6.769, 0.899, 17.765], [8.116, 7.196, 12.68], [10.155, 4.244, 15.47], [2.86, 7.001, 13.565], [6.483, 9.331, 19.807], [8.368, 5.103, 20.094], [4.476, 10.334, 12.917], [4.923, 1.359, 17.884], [1.405, 7.845, 19.947]]}, "structure_after_r2SCAN": {"cell_angstrom": [10.5, 10.5, 29.0], "elements": "O Si Si Si O O O Si O O O O O O O Si O O Si Si O O Si O O Si O O Si O Si O Si O Si O O O Si O O O O O Si Si O O O Si O O O O Si O O Si O O O O O Si O Si O Si Si Si O O O O O Hf O Hf O O Hf Hf Hf Hf Hf O O O Hf O O O O Hf O Hf O O O O O O O O O O O O O Hf O Hf Hf O Hf Hf O O O O Hf Hf O O O Hf O O Hf O Hf Hf Hf O O O Hf O O O O Hf O O O Ta Al O O O Ta O O Al O O O O O O Ta O Al Al O O Ta O", "tags": "111010100110101011000100100011101000011111101111011010101000010100111010111121111111212121222221221212221222122122211111211122211122221122122121111111111111111111111111", "positions_angstrom": [[0.488, 9.894, 15.197], [6.469, 9.146, 10.458], [1.041, 9.952, 10.884], [6.634, 8.382, 7.458], [6.842, 2.322, 9.964], [3.826, 2.789, 8.773], [6.819, 7.812, 11.297], [9.465, 2.589, 8.225], [0.504, 2.255, 7.762], [9.42, 6.356, 13.876], [0.69, 8.651, 10.056], [0.215, 10.23, 7.719], [4.888, 9.414, 10.523], [9.564, 5.928, 6.038], [7.299, 10.412, 11.075], [0.152, 10.073, 6.084], [10.435, 4.178, 11.786], [7.843, 4.434, 11.035], [8.408, 1.641, 5.789], [4.251, 2.934, 7.233], [5.741, 6.997, 7.46], [6.169, 1.97, 12.379], [5.97, 5.375, 7.38], [7.142, 5.053, 6.317], [4.048, 5.995, 14.329], [5.689, 0.572, 6.051], [8.088, 7.968, 6.914], [10.138, 7.206, 8.349], [9.172, 3.406, 11.183], [1.73, 5.872, 12.735], [6.517, 3.923, 10.16], [8.391, 1.663, 7.424], [3.694, 3.156, 10.405], [6.766, 9.087, 8.9], [2.854, 0.858, 6.096], [1.548, 0.157, 5.424], [4.211, 0.313, 5.381], [1.129, 0.767, 9.933], [10.482, 7.225, 9.914], [5.671, 5.997, 16.227], [5.036, 4.0, 10.819], [2.348, 9.905, 17.582], [2.407, 4.032, 10.797], [4.683, 4.481, 6.934], [9.901, 5.803, 15.305], [3.952, 9.18, 11.805], [6.696, 6.36, 13.714], [9.53, 2.648, 9.807], [3.076, 2.492, 6.171], [5.997, 2.166, 13.964], [0.989, 6.005, 10.173], [6.43, 4.784, 8.816], [9.331, 7.099, 11.075], [9.149, 4.119, 7.829], [5.422, 6.668, 14.711], [2.651, 0.53, 7.707], [2.514, 9.771, 11.463], [9.586, 7.378, 6.815], [9.504, 0.503, 5.39], [8.792, 3.213, 5.39], [6.974, 1.133, 5.2], [3.544, 1.863, 11.434], [6.045, 9.573, 6.545], [7.268, 1.492, 11.316], [5.433, 1.809, 7.087], [8.686, 4.574, 6.335], [8.622, 2.106, 11.991], [3.659, 1.206, 12.914], [1.307, 5.045, 11.435], [1.196, 0.878, 8.34], [8.937, 1.464, 16.208], [10.424, 8.464, 5.918], [10.456, 5.573, 18.551], [4.414, 0.443, 16.254], [1.488, 2.82, 19.937], [8.575, 6.558, 18.423], [10.288, 1.204, 21.785], [3.438, 3.735, 19.473], [4.938, 7.936, 19.976], [8.568, 2.387, 19.928], [6.924, 4.377, 16.332], [10.11, 3.879, 19.519], [10.224, 9.194, 19.535], [5.233, 6.712, 18.295], [6.788, 4.983, 23.174], [8.601, 5.838, 16.357], [5.039, 8.935, 23.538], [5.202, 2.53, 19.929], [5.039, 7.567, 22.068], [6.874, 5.464, 18.18], [3.283, 3.732, 21.588], [6.787, 6.451, 21.779], [10.291, 3.732, 21.591], [10.287, 4.981, 23.177], [3.286, 1.203, 21.783], [7.01, 9.492, 14.81], [5.035, 3.686, 23.538], [1.54, 8.932, 23.54], [5.49, 3.196, 17.382], [10.287, 6.451, 21.784], [5.024, 10.277, 19.09], [1.54, 3.685, 23.55], [1.537, 0.874, 23.6], [8.537, 0.878, 23.599], [8.226, 10.232, 19.426], [8.534, 6.13, 23.597], [6.795, 3.73, 21.591], [5.039, 0.876, 23.592], [10.219, 8.067, 17.762], [5.038, 2.317, 22.067], [6.795, 8.98, 21.585], [1.464, 1.248, 18.331], [1.537, 7.566, 22.065], [1.536, 6.128, 23.598], [8.538, 7.568, 22.066], [1.524, 6.628, 17.789], [8.853, 7.743, 20.014], [10.169, 0.066, 17.908], [6.849, 7.959, 18.39], [3.41, 7.572, 17.896], [10.288, 10.228, 23.171], [3.168, 9.075, 19.356], [1.482, 10.397, 19.865], [6.664, 0.884, 14.665], [3.289, 6.452, 21.783], [6.79, 10.232, 23.17], [10.29, 8.981, 21.584], [7.948, 3.274, 17.801], [6.747, 3.899, 19.471], [8.299, 9.173, 16.178], [1.537, 2.319, 22.074], [8.54, 2.321, 22.072], [3.287, 10.228, 23.17], [8.543, 3.686, 23.549], [1.573, 1.596, 16.261], [2.528, 4.988, 18.277], [3.286, 4.981, 23.175], [6.791, 1.203, 21.78], [8.165, 8.788, 13.365], [5.039, 6.128, 23.6], [8.541, 8.935, 23.541], [2.659, 10.028, 15.516], [3.287, 8.98, 21.583], [4.959, 5.122, 19.589], [5.496, 8.268, 15.054], [8.554, 1.341, 18.148], [9.954, 9.358, 16.504], [10.405, 1.828, 13.932], [3.293, 2.031, 18.338], [3.885, 7.693, 12.289], [10.459, 2.384, 15.642], [6.656, 3.478, 14.632], [2.292, 0.704, 13.732], [0.548, 0.256, 13.603], [0.048, 10.136, 12.12], [2.614, 8.342, 14.656], [10.382, 2.567, 17.98], [4.362, 2.187, 14.018], [0.73, 6.469, 15.959], [6.852, 0.862, 17.604], [8.11, 7.129, 12.574], [10.204, 4.197, 15.322], [2.874, 6.951, 13.502], [6.58, 9.276, 19.611], [8.465, 5.034, 19.91], [4.493, 10.279, 12.934], [5.017, 1.319, 17.732], [1.494, 7.785, 19.753]]}, "run_times": ["melt and quench of 2 cells with the learned potential PET-MAD, 64 runs (168 atoms): 2,241 to 5,120 s each on 4 vCPUs (AMD EPYC, Intel Xeon).", "r²SCAN relaxation, 128 runs (168 atoms): 85 to 1,260 s each on 16 vCPUs (AMD EPYC, Intel Xeon).", "HSE06 single point, 3 runs (168 atoms): 426 to 1,190 s each on 16 vCPUs (AMD EPYC, Intel Xeon)."]}